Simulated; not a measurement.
{"formula": "Rb2TlAlSb2", "space_group": "Ibam", "property": "relaxed structure and formation energy", "method": {"name": "r²SCAN+rVV10", "program": "dft"}, "notes": ["A learned potential took the relaxation's first steps, and DFT finished it. No distortion of lower symmetry was looked for, except any that an order of spins or orbitals brings, so the crystal may be unstable against one.", "The values with spin–orbit coupling rest on a further run, with no atom moved. All the others leave it out.", "The hull is built from a list of measured and predicted phases of these elements, in the same method. Most of those were relaxed by a learned potential and then loosely by DFT, which in a few left the potential's cell as it was.", "Without spin–orbit coupling, which lowers free atoms of Tl, Pb, Bi and Po, the cohesive energy is too high.", "The formation energy is relative to bcc Rb, hcp Tl, fcc Al and rhombohedral Sb.", "Our list of phases has no other structure of this formula, so none was compared."], "caution": "Some of these results are doubtful; see the notes after them.", "structure": {"cell": {"a": 7.584, "b": 16.089, "c": 7.044}, "sites": [["Rb", "8j", 0.2184, 0.168, 0], ["Tl", "4a", 0, 0, 0.25], ["Al", "4b", 0.5, 0, 0.25], ["Sb", "8j", 0.1842, 0.4011, 0]], "relaxed_in": "r²SCAN+rVV10", "before_relaxation": {"source": "a calculated one from the Alexandria database", "space_group": "Ibam", "cell": {"a": 7.668, "b": 16.438, "c": 7.169}, "sites": [["Rb", "8j", 0.2247, 0.1689, 0], ["Tl", "4a", 0, 0, 0.25], ["Al", "4b", 0.5, 0, 0.25], ["Sb", "8j", 0.1835, 0.4024, 0]]}}, "values": {"formation_energy_eV_per_atom": -0.426, "energy_above_hull_meV_per_atom": 30, "cohesive_energy_eV_per_atom": 2.65, "band_gap_eV": 0.24, "gap_is_direct": false, "least_direct_gap_eV": 0.71, "density_g_per_cm3": 4.99, "volume_Å3_per_atom": 35.81, "magnetic_order": "none", "formation_energy_with_spin_orbit_eV_per_atom": -0.419, "band_gap_with_spin_orbit_eV": 0.18, "least_direct_gap_with_spin_orbit_eV": 0.63, "dimensions_of_bonding": 3, "is_polar": false, "nearest_neighbours_Å": {"Al–Sb": 2.75, "Tl–Sb": 3.37, "Rb–Tl": 3.63}, "neighbours": {"Rb": "2 Tl at 3.63 Å, 6 Sb at 3.70 to 4.36 Å, 2 Al at 3.87 Å and 4 Rb (2 at 4.43 and 2 at 4.62 Å)", "Tl": "4 Sb at 3.37 Å, 2 Tl at 3.52 Å and 4 Rb at 3.63 Å", "Al": "4 Sb at 2.75 Å, 2 Al at 3.52 Å, 2 Tl at 3.79 Å and 4 Rb at 3.87 Å", "Sb": "2 Al at 2.75 Å (80° apart), 2 Tl at 3.37 Å and 5 Rb at 3.70 to 4.20 Å [1 more Rb at 4.36 Å]"}, "lowest_mixture_of_other_formulas": [{"formula": "Rb3Al2Sb3", "space_group": "P2_1/m", "share_of_atoms": 0.667, "formation_energy_eV_per_atom": -0.528, "structure_is_by_analogy": true}, {"formula": "RbTl2Sb", "space_group": "P2_1/m", "share_of_atoms": 0.333, "formation_energy_eV_per_atom": -0.311, "structure_is_by_analogy": true}], "energy_above_that_mixture_meV_per_atom": 30}, "notes_on_the_results": {"notes": ["With a gap as narrow as this crystal's, r²SCAN+rVV10 can put the wrong valley lowest, as it does in Ge.", "No moments survive from a start with parallel spins.", "The band gap is indirect, from a point near k = (0, 0, 0.33) to a point near k = (0.5, 0.5, 0.43). The least direct gap lies at a point near k = (0.5, 0.5, 0.33). Here k is in the reciprocal axes of the conventional cell.", "Spin–orbit coupling changes the gap by at most a third, and on average narrows the direct gaps by under a third of the least one, so the bands are taken not to be inverted by it.", "In r²SCAN+rVV10, a gap as narrow as this crystal's is often half the real one, or less."], "on_the_method": {"known_error": "On compounds with a large volume per atom in our tests, it missed measured formation enthalpies by 0.06 eV per atom and volumes by 1.7% on average. Its competing phases and elements may have used any of our builds. Put on one zero, their energies agreed within 0.13 meV per atom in nine of ten, but about one magnetic run in fifty ended in another state."}}, "run_times": {"relaxation_and_ground_state": ["The learned potential PET-MAD, first guess at the structure, which DFT may not use (12 atoms): 13 s on 4 vCPUs (Intel Xeon).", "r²SCAN+rVV10 single point, 4 runs (12 atoms): from 12 s (32 k-points) to 26 s (24 k-points, spin-polarised) on 4 vCPUs (Intel Xeon), summing to 75 s.", "r²SCAN+rVV10 relaxation, 2 runs (12 atoms): 8 s (96 k-points, 2 steps) and 17 s (48 k-points, 7 steps) on 16 vCPUs (Intel Xeon).", "r²SCAN+rVV10 single point with band energies, 2 runs (12 atoms, 48 k-points): 11 s (bands at 56 k-points) and 23 s (bands at 61 k-points) on 16 vCPUs (Intel Xeon).", "r²SCAN+rVV10 single point with band energies (12 atoms, 48 k-points, bands at 15 k-points): 17 s on 4 vCPUs (Intel Xeon).", "r²SCAN+rVV10+SOC single point with band energies, 2 runs (12 atoms, 32 k-points): 19 s (bands at 12 k-points) and 29 s (with a search for the band edges over many further k-points) on 16 vCPUs (Intel Xeon).", "Together these used 36 vCPU-minutes."]}}